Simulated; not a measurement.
{"formula": "ScMnCu4Al2", "space_group": "P4/mmm", "property": "orbital make-up of the electronic states", "method": {"name": "r²SCAN, with Löwdin's projections of the states", "program": "our DFT code", "known_error": "In our tests on 61 crystals, our DFT code and VASP agreed within 0.05 eV on a centre and 1 point on a share nine times in ten, but another choice of orbitals often changes a share by 10 to 60% of itself, and typically moves a centre by 0.1 eV, or by 0.3 for an early metal's d and 0.7 for a metal's p."}, "notes": ["Our DFT code projects the states on free atoms' orbitals, made orthogonal by Löwdin's method, and our own script averages over energy, so counts and shares are approximate.", "A shell's centre is the mean energy of the middle 80% of its filled states, over all its element's atoms, and its marks are the means around their 10% and 90% points. Its count includes its share of the bonds, so a formally empty shell has one too.", "Energies are from the Fermi level, and states are counted down to −12 eV, or −17 for Sc 3d and Al 3p. A shell may have gaps between its marks, so its centre is a mean and needn't be a level. Weight in a distant band can pull a mark far out, and the centre too.", "Densities of states are of both spins, and are converged to about 5%, except beside narrow peaks and in dips. Those at the Fermi level are averaged over about 0.1 eV, so beside a steep edge they take in its tail.", "The rest of the states lies in shells that aren't named, such as most elements' outer s, or in no orbital, as between the atoms. Most metals' empty p shells aren't projected on, so their neighbours' counts and shares take in part of that weight.", "The d shell of Sc is wide enough to take in part of the neighbours' states, so its weight in the filled states and at the Fermi level can be too high.", "The remaining notes are on the crystal's structure and ground state.", "r²SCAN can give a metal moments that are too large, or that the real one lacks, and can choose the wrong order."], "structure": {"cell": {"a": 4.28, "c": 6.038}, "sites": [["Sc", "1a", 0, 0, 0], ["Mn", "1d", 0.5, 0.5, 0.5], ["Cu", "4i", 0, 0.5, 0.2635], ["Al", "1b", 0, 0, 0.5], ["Al", "1c", 0.5, 0.5, 0]], "relaxed_in": "r²SCAN", "starting_structure": "a calculated one from the Open Quantum Materials Database"}, "values": {"filled_shells": {"Sc 3d": {"electrons_per_atom": 2.1, "centre_eV": -2.34, "lower_mark_eV": -5.5, "upper_mark_eV": -0.3}, "Mn 3d": {"electrons_per_atom": 5.6, "centre_eV": -3.06, "lower_mark_eV": -4.9, "upper_mark_eV": -1.1}, "Cu 3d": {"electrons_per_atom": 9.7, "centre_eV": -3.57, "lower_mark_eV": -4.5, "upper_mark_eV": -2.5}, "Al 3p": {"electrons_per_atom": 2.9, "centre_eV": -3.26, "lower_mark_eV": -6.4, "upper_mark_eV": -0.6}}, "states_at_the_fermi_level_per_eV_per_atom": 0.31, "mean_states_per_eV_per_atom_in_ranges_from_the_fermi_level": {"−1.5 to 0 eV": 0.44, "−0.3 to 0 eV": 0.38, "0 to 0.3 eV": 0.28, "0 to 1.5 eV": 0.32}, "shares_at_the_fermi_level_percent": {"Sc 3d": 27, "Al 3p": 24, "Mn 3d": 16, "Cu 3d": 14, "the rest": 19}, "states_at_the_fermi_level_per_eV_per_atom_of_its_element": {"Sc 3d": 0.67, "Mn 3d": 0.39, "Cu 3d": 0.088, "Al 3p": 0.31}}, "ground_state": {"method": "r²SCAN", "program": "our DFT code", "energy_above_hull_meV_per_atom": 41, "magnetic_order": "ferromagnetic"}, "notes_on_the_results": {"notes": ["Within 1.5 eV of the Fermi level the density of states, per eV and atom and averaged over about 0.1 eV, is highest (0.51) at −0.80 eV. Within 1.5 eV of the Fermi level it is lowest (0.26) at +0.35 eV."]}, "run_times": {"this_property": ["Our DFT code, r²SCAN single point with density of states (8 atoms, 384 k-points, 2,475-point k-mesh for the density of states, spin-polarised): 20 s on 16 vCPUs (AMD EPYC)."]}}